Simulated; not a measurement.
{"formula": "Tb2Ti2O5S2", "space_group": "I4/mmm", "property": "point defect", "of": {"defect": "S vacancy"}, "method": {"name": "DD-RSH-CAM supercell at one k-point, with the atoms held where r²SCAN left them after a search in PBEsol, and corrected for its size", "program": "VASP 6.6.1, with our DFT code for the band gap and the permittivities, and pydefect 0.10.1 for the correction", "known_error": "Seven anion vacancies' levels were 0.2 eV from measured ones on average."}, "notes": ["Charges from +2 to 0 were calculated, in a supercell of 99 atoms whose images lie 11.3 Å apart. There, at one mean-value k-point, away from Γ, VASP relaxed five defect structures with PBEsol, and then, with r²SCAN, the best at each charge that the defect held. A relaxation stops, often at its first step in the second functional, once it is predicted to gain under 4 meV more in the first or 8 meV in the second, and that gain is counted. One that runs out of steps may have up to 50 meV left. The size correction (after Kumagai and Oba) uses a static permittivity of 24 to 42 by axis.", "The remaining notes are on the crystal's structure and ground state.", "Tb is calculated as trivalent, with its 4f electrons held in the core, so their moment and levels are left out. Its PAW file is pslibrary's, regenerated with an added f projector that was set by agreement with VASP.", "Tb's filled 4f level can really lie above the anions' bands, and narrow the gap greatly."], "caution": "Some of these results are doubtful; see the notes after them.", "values": {"stable_charges": null, "transition_levels": null}, "structure": {"cell": {"a": 3.778, "c": 22.951}, "sites": [["Tb", "4e", 0, 0, 0.3339], ["Ti", "4e", 0, 0, 0.0783], ["O", "2a", 0, 0, 0], ["O", "8g", 0, 0.5, 0.099], ["S", "4e", 0, 0, 0.2046]], "relaxed_in": "r²SCAN", "starting_structure": "a measured one from the Crystallography Open Database"}, "ground_state": {"method": "r²SCAN", "program": "our DFT code", "energy_above_hull_meV_per_atom": 0, "magnetic_order_without_4f_moments": "none"}, "notes_on_the_results": {"notes": ["VASP then ran DD-RSH-CAM on two of the defect's structures and on the perfect cell, with the atoms held. Those are the states that were stable in r²SCAN or might become so, and the hybrid hasn't tested any other charge. The valence-band top is the perfect cell's highest level, moved by r²SCAN's step from its k-point to the true top, and the gap of 2.6 eV is DD-RSH-CAM's by our DFT code. The 4f electrons of Tb are held in the core, so any band edge, level or trapping that they would bring is left out. DD-RSH-CAM's share of exact exchange falls from 100% at short range to 16% at long range, which is the inverse of the crystal's electronic permittivity, and is half way between at 0.4 Å. Where a band edge is made of d levels whose shell isn't full, DD-RSH-CAM's gap can be far too wide: by 1 to 3 eV in the monoxides from MnO to NiO (Liu et al., 2020, J. Phys.: Condens. Matter 32, 015502). In our tests it is 0.7 eV too wide in TiO₂, whose shell is empty, and in LiCoO₂, whose cobalt has no moment, it is 6.5 eV where HSE06 gives 4.2.", "Its levels in DD-RSH-CAM aren't settled, since at a charge of +1 a carrier has a wide orbital, which in so small a cell gains up to 0.3 eV too much by exchange with itself.", "Counting from the valence-band top, the study from r²SCAN's energies, in HSE06's gap of 1.9 eV, has (+2/+1) shallow, about 0.039 eV from the conduction-band bottom by a hydrogen-like model; (+1/0) shallow, under 0.01 eV from the conduction-band bottom by a hydrogen-like model.", "These further numbers aren't settled. By DD-RSH-CAM's own states, at +2 and +1, (+2/+1) lies 0.43 eV below the conduction-band bottom. The energy of so spread an electron depends on the cell. At its one k-point, the perfect crystal's lowest empty level lies 0.15 eV above the conduction-band bottom, and the electron gains up to 0.25 eV by exchange with itself.", "The remaining notes are on the crystal's structure and ground state.", "At its size, the gap in r²SCAN is typically 20 to 40% too narrow, by our tests, and can be under half the real one."]}, "run_times": {"this_property": ["Our DFT code, r²SCAN DFPT permittivity and Born charges with their ground state (11 atoms, 128 k-points, 512-point k-mesh for the field's response in a reduced basis, 1,536-point k-mesh for the sum of the electric susceptibility): 3.9 min on 16 vCPUs (AMD EPYC).", "Our DFT code, RPA@r²SCAN dielectric matrix at one q-point with its ground state (11 atoms, 9 k-points, 683 empty bands, 150 eV screening cutoff): 13 s on 16 vCPUs (AMD EPYC).", "Our DFT code, DD-RSH-CAM single point (11 atoms, 147 k-points): 59 s on 16 vCPUs (AMD EPYC).", "Our DFT code, DD-RSH-CAM's screened stand-in single point with band energies (11 atoms, 147 k-points, bands at 1 k-point): 1.9 min on 16 vCPUs (AMD EPYC).", "Our DFT code, r²SCAN single point (11 atoms, 72 k-points): 11 s on 4 vCPUs (AMD EPYC).", "Our DFT code, HSE06 single point with band energies (11 atoms, 147 k-points, bands at 1 k-point): 84 s on 16 vCPUs (AMD EPYC).", "Our DFT code, r²SCAN single point with band energies (11 atoms, 144 k-points, bands at 4 k-points): 11 s on 4 vCPUs (AMD EPYC).", "Our DFT code, r²SCAN DFPT Γ-point phonons, permittivity and Born charges with their ground state (11 atoms, 128 k-points, 512-point k-mesh for the field's response in a reduced basis, 1,536-point k-mesh for the sum of the electric susceptibility): 8.1 min on 16 vCPUs (AMD EPYC).", "pydefect, finite-size charge corrections, 8 runs: 2 to 3 s each on 4 vCPUs (AMD EPYC), summing to 21 s.", "Its runs, timed or not, include those on the perfect crystal, and the semilocal search for the defect's structures."]}}